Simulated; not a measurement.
{"formula": "La2CuIn3", "space_group": "Pmm2", "property": "relaxed structure and formation energy", "method": {"name": "r²SCAN", "program": "dft", "known_error": "On alloys and other crystals with few anions or none in our tests, it missed measured formation enthalpies by 0.05 eV per atom and volumes by 1.5% on average. Its competing phases and elements may have used any of our builds. Put on one zero, their energies agreed within 0.13 meV per atom in nine of ten, but about one magnetic run in fifty ended in another state."}, "notes": ["A learned potential took the relaxation's first steps, and DFT finished it. No distortion of lower symmetry was looked for, except any that an order of spins or orbitals brings, so the crystal may be unstable against one.", "The hull is built from a list of measured and predicted phases of these elements, in the same method. Most of those were relaxed by a learned potential and then loosely by DFT, which in a few left the potential's cell as it was.", "In our tests the cohesive energies of 22 transition metals missed by 0.4 eV per atom on average, and a compound carries its elements' errors in proportion.", "The states at the Fermi level are averaged over about 0.1 eV.", "A label such as La1 counts that element's sites, in the structure's order.", "The formation energy is relative to double hcp La, fcc Cu and tetragonal In.", "Our list of phases has no other structure of this formula, so none was compared."], "caution": "Some of these results are doubtful; see the notes after them.", "values": {"formation_energy_eV_per_atom": -0.55, "energy_above_hull_meV_per_atom": 28, "cohesive_energy_eV_per_atom": 3.71, "band_gap_eV": 0.0, "states_at_fermi_level_per_eV_per_atom": 0.59, "unenhanced_sommerfeld_coefficient_mJ_per_K2_per_mol_of_atoms": 1.4, "density_g_per_cm3": 7.09, "volume_Å3_per_atom": 26.77, "magnetic_order": "ferromagnetic", "kind_of_order_is_decided_in_this_method": false, "net_moment_μB_per_formula_unit": 0.36, "dimensions_of_bonding": 3, "is_polar": true, "nearest_neighbours_Å": {"Cu–In": 2.69, "In–In": 2.87, "La–In": 3.28, "La–Cu": 3.32}, "neighbours": {"La1": "2 Cu at 3.32 Å, 10 In (4 at 3.44, 4 at 3.45 and 2 at 3.63 Å) and 2 La at 3.98 Å", "La2": "8 In (2 at 3.28, 4 at 3.38 and 2 at 3.49 Å), 4 Cu at 3.42 Å and 2 La at 3.98 Å", "Cu": "3 In (1 at 2.69 and 2 at 2.70 Å) and 6 La (2 at 3.32 and 4 at 3.42 Å)", "In1": "1 Cu at 2.69 Å, 2 In at 2.87 Å and 6 La (4 at 3.38 and 2 at 3.63 Å)", "In2": "2 Cu at 2.70 Å, 1 In at 2.90 Å and 6 La (2 at 3.28 and 4 at 3.44 Å)", "In3": "3 In (2 at 2.87 and 1 at 2.90 Å) and 6 La (4 at 3.45 and 2 at 3.49 Å)"}, "shortest_distances_of_other_pairs_Å": {"Cu–Cu": 3.98}, "lowest_mixture_of_other_formulas": [{"formula": "La3In5", "space_group": "Cmcm", "share_of_atoms": 0.667, "formation_energy_eV_per_atom": -0.686, "structure_is_by_analogy": true}, {"formula": "LaCu5In", "space_group": "Pnnm", "share_of_atoms": 0.233, "formation_energy_eV_per_atom": -0.233, "structure_is_from": "the Materials Project"}, {"formula": "LaIn", "space_group": "I4/mmm", "share_of_atoms": 0.1, "formation_energy_eV_per_atom": -0.66, "structure_is_from": "our own calculations"}], "energy_above_that_mixture_meV_per_atom": 28}, "structure": {"cell": {"a": 3.978, "b": 4.818, "c": 8.38}, "sites": [["La", "1a", 0, 0, 0], ["La", "1b", 0, 0.5, 0.4822], ["Cu", "1c", 0.5, 0, 0.3168], ["In", "1c", 0.5, 0, 0.6373], ["In", "1d", 0.5, 0.5, 0.1704], ["In", "1d", 0.5, 0.5, 0.8244]], "relaxed_in": "r²SCAN", "before_relaxation": {"source": "a calculated one from the Alexandria database", "space_group": "Pmm2", "cell": {"a": 3.915, "b": 4.87, "c": 8.481}, "sites": [["La", "1a", 0, 0, 0], ["La", "1b", 0, 0.5, 0.48], ["Cu", "1c", 0.5, 0, 0.3159], ["In", "1c", 0.5, 0, 0.6367], ["In", "1d", 0.5, 0.5, 0.1685], ["In", "1d", 0.5, 0.5, 0.8233]]}}, "notes_on_the_results": {"notes": ["The relaxed crystal is itself among the listed phases, one from Alexandria.", "The magnetic order is undecided, since the lowest states are too close to rank with confidence. DFT often gives a metal weak moments that the real one lacks, so this one's may not be real."]}, "run_times": {"relaxation_and_ground_state": ["The learned potential PET-MAD, first guess at the structure, which DFT may not use (6 atoms): 11 s on 4 vCPUs (Intel Xeon).", "r²SCAN single point, 10 runs: from 9 s (6 atoms, 210 k-points, light settings) to 88 s (12 atoms, 108 k-points, spin-polarised, light settings) on 4 vCPUs (AMD EPYC), summing to 6.3 min.", "r²SCAN single point, 2 runs (12 atoms, 108 k-points, spin-polarised, light settings): 28 to 33 s each on 16 vCPUs (AMD EPYC).", "r²SCAN relaxation, 2 runs (6 atoms): 15 s (550 k-points, 4 steps) and 23 s (252 k-points, spin-polarised, 5 steps) on 16 vCPUs (AMD EPYC).", "r²SCAN single point with band energies (6 atoms, 550 k-points, bands at 250 k-points, spin-polarised): 29 s on 16 vCPUs (AMD EPYC).", "Together these used 60 vCPU-minutes."]}}